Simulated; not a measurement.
{"formula": "Ti3Cu4Si2", "space_group": "P-62m", "property": "plasma frequency and Fermi velocity", "method": {"name": "r²SCAN", "program": "The DFT code and BoltzTraP2 26.3.1", "known_error": "In our tests on 28 metals, its plasma frequencies missed the measured ones by 13% in the median and were mostly too high, most of all in the magnets Fe and FeSn, at 1.7 and 2.6 times the measured."}, "notes": ["BoltzTraP2 interpolated the bands from 936 irreducible k-points. The sums over the Fermi surface are at 300 K, without spin–orbit coupling. The plasma frequency is Drude's, unscreened. All electrons are taken to have one mean free path λ, which isn't calculated. Correlations that make electrons heavier are left out."], "values": {"plasma_frequency_eV": 1.97, "rms_fermi_velocity_1e5_m_per_s": 2.03, "resistivity_times_mean_free_path_1e-16_ohm_m2": 27.7, "lowest_plasma_frequency_eV": 1.93, "highest_plasma_frequency_eV": 2.06, "resistivity_times_mean_free_path_along_best_axis_1e-16_ohm_m2": 26.5, "resistivity_times_mean_free_path_along_worst_axis_1e-16_ohm_m2": 28.3}, "structure": {"cell": {"a": 6.063, "c": 3.816}, "sites": [["Ti", "3f", 0.417, 0, 0], ["Cu", "1a", 0, 0, 0], ["Cu", "3g", 0.7523, 0, 0.5], ["Si", "2d", "1/3", "2/3", 0.5]], "relaxed_in": "r²SCAN", "starting_structure": "a calculated one from the Alexandria database"}, "ground_state": {"method": "r²SCAN", "program": "dft", "energy_above_hull_meV_per_atom": 9, "magnetic_order": "none"}, "notes_on_the_results": {"notes": ["The plasma frequency is 1.93 eV in the ab plane and 2.06 along c, with a root mean square of 1.97. On their own k-mesh, these sums have 0.49 states per eV and atom at the Fermi level.", "The resistivity times λ is 28.3 × 10⁻¹⁶ Ω m² in the ab plane and 26.5 along c, with a harmonic mean of 27.7."]}, "run_times": {"this_property": ["r²SCAN single point with band energies, 2 runs (9 atoms, 490 k-points): 21 s (bands at 70 k-points) and 30 s (bands at 144 k-points) on 4 vCPUs (AMD EPYC).", "r²SCAN single point with band energies, 5 runs (9 atoms, 490 k-points): from 10 s (bands at 351 k-points) to 20 s (bands at 936 k-points) on 16 vCPUs (AMD EPYC), summing to 80 s.", "BoltzTraP2, band interpolation and Boltzmann transport, 4 runs (9 atoms): from 3 s (5 bands, 70 irreducible k-points) to 7 s (6 bands, 936 irreducible k-points) on 4 vCPUs (AMD EPYC), summing to 20 s.", "Together these used 26 vCPU-minutes."]}}